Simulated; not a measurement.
{"material": "amorphous Si₈₉Y₁₁ oxide", "family": "silicate glasses and oxynitrides", "design": {"base": "Si", "second": "Y", "second_percent": 11, "third": null, "third_percent": 0, "fourth": null, "fourth_percent": 0, "nitrogen": 0}, "nominal_atomic_percent": {"O": 66.04, "Si": 30.22, "Y": 3.74}, "method": "One cell of this glass, which learned potentials quenched from the melt and DFT then relaxed. One cell's values scatter about the glass's. Springs kept the hot anions from pairing. So fast a quench leaves more disorder than a real glass has, and the composition may really crystallise or unmix. VASP then calculated the cells in r²SCAN+rVV10 at one k-point, without spin. A cell counts as relaxed if no force is over 0.15 eV/Å. A learned potential proposes how the ions follow a strain or a field, and directions in which it slides are pinned. That can leave one cell's modulus a fifth too high. The moduli are Voigt's averages, an upper bound. Neighbours are counted within 1.32 times the cation's usual distance to its three nearest anions, and their means are over the cations. The mean bond length averages each kind of bond's median. The formation energy is from the elements' crystals and molecules, whose runs had their own cutoff and k-meshes, with no correction. The electrons' responses are plain r²SCAN's. The spectrum is of independent electrons on a finer mesh, with the empty bands raised by HSE06's shift. Tauc's line is fitted where α is 30,000 to 200,000 per cm, and no gap is given where it ends well below the cells' lowest transitions. The index is at 633 nm, from ε∞ in a finite field, with that spectrum's dispersion.", "check_against_measurements": {"summary": "Against measurements on dense films and bulk glasses of oxides and oxynitrides, this method's mean error, and its root-mean-square error in a change, were: density 1% low and 5% (45 cases); Young's modulus 18% low and 21% (29 cases); index 1% high and 3% (34 cases); dielectric constant κ 3% low and 37% (76 cases); Tauc gap 13% low and 23% (31 cases, and 1 with no value). Over amorphous materials of all sorts, they were 1% high and 2% for 50 bond lengths, and 1% high and 13% for 53 coordination numbers. No formation energy or thermal conductivity was compared.", "properties": {"density": {"bar": "met", "least_change_taken_as_resolved": "12%"}, "Young's modulus": {"bar": "missed, with an error in a change of 21% (23% among films), against a bar of 11% and 64% for predicting no change", "least_change_taken_as_resolved": "26%"}, "refractive index": {"bar": "missed, with an error in a change of 4.1% among films, against a bar of 3.5% and 19% for predicting no change", "least_change_taken_as_resolved": "7%"}, "dielectric constant κ": {"bar": "missed, with an error in a change of 37% (45% among films), against a bar of 15% and 90% for predicting no change", "least_change_taken_as_resolved": "45%"}, "Tauc gap": {"bar": "missed, with an error in a change of 23%, against a bar of 9% and 39% for predicting no change", "least_change_taken_as_resolved": "26%"}, "mean bond length": {"bar": "missed, with an error in a change of 2.7% among films, against a bar of 2% and 22% for predicting no change", "least_change_taken_as_resolved": "4%"}, "mean coordination number": {"bar": "missed, with an error in a change of 13% (15% among films), against a bar of 10% and 69% for predicting no change", "least_change_taken_as_resolved": "17%"}}}, "atoms_in_the_cell": {"O": 66, "Si": 30, "Y": 4}, "density_g_per_cm3": 2.648, "mean_coordination": 4.206, "mean_bond_length_angstrom": 1.727, "formation_energy_ev_per_atom": -3.035, "static_dielectric_constant": 6.025, "refractive_index": 1.543, "tauc_gap_ev": 6.45, "electronic_dielectric_constant": 2.35, "hse06_gap_between_levels_at_gamma_ev": 5.894, "failures": ["It gave no elastic constants. They came out unstable, which this method's noise can cause."], "structure_from_the_learned_potential": {"cubic_cell_side_angstrom": 11.256, "positions_angstrom": {"O": [[3.271, 7.806, 4.364], [9.809, 5.97, 5.092], [4.188, 2.6, 4.448], [9.073, 3.166, 3.868], [7.056, 8.921, 2.368], [8.057, 11.201, 0.429], [1.339, 1.088, 10.141], [10.996, 1.306, 3.764], [0.229, 8.317, 9.645], [3.77, 5.047, 8.977], [7.093, 5.78, 0.447], [9.559, 4.879, 0.871], [4.788, 7.759, 1.735], [0.955, 7.478, 0.749], [2.288, 5.018, 11.169], [10.859, 2.994, 1.825], [10.519, 8.163, 6.269], [1.95, 3.382, 8.186], [2.685, 7.359, 9.975], [9.339, 9.566, 8.833], [8.845, 0.077, 4.537], [1.965, 9.773, 10.917], [10.536, 2.811, 10.534], [6.449, 11.254, 5.465], [6.614, 2.336, 3.551], [8.356, 2.501, 0.819], [9.158, 7.094, 9.565], [11.229, 10.47, 7.166], [6.706, 6.399, 9.066], [10.87, 2.626, 7.019], [4.789, 6.069, 10.964], [5.278, 10.235, 0.876], [10.594, 0.316, 0.239], [7.88, 2.19, 6.039], [8.643, 0.043, 7.094], [10.252, 0.813, 8.928], [1.979, 3.081, 5.66], [8.396, 8.18, 4.656], [6.266, 6.84, 3.918], [4.704, 0.919, 2.549], [9.881, 10.454, 2.381], [0.161, 4.104, 3.988], [8.668, 4.743, 8.344], [1.861, 8.903, 6.229], [4.71, 3.584, 2.101], [4.281, 2.322, 8.908], [3.567, 5.206, 4.832], [9.602, 9.072, 0.13], [3.389, 0.67, 0.334], [2.819, 5.891, 2.519], [6.912, 4.501, 5.168], [3.291, 11.106, 9.082], [1.06, 6.405, 4.335], [6.46, 8.219, 11.039], [8.584, 6.849, 2.409], [8.165, 6.964, 6.975], [5.594, 11.124, 7.948], [4.35, 9.786, 5.734], [7.388, 4.584, 2.611], [4.197, 7.393, 6.733], [3.962, 0.947, 6.649], [4.254, 3.902, 6.805], [0.005, 10.065, 4.585], [7.781, 1.791, 9.625], [0.567, 5.008, 6.525], [5.938, 1.441, 0.256]], "Si": [[9.231, 7.342, 5.759], [8.216, 5.517, 1.591], [8.266, 6.249, 8.501], [5.125, 11.048, 6.341], [3.288, 5.882, 10.276], [0.949, 3.436, 6.901], [9.88, 10.801, 7.975], [10.256, 11.092, 3.819], [7.511, 3.596, 4.003], [1.488, 8.229, 10.689], [5.852, 8.798, 1.233], [11.027, 1.254, 10.275], [5.055, 2.397, 3.092], [7.517, 7.722, 3.357], [7.508, 1.4, 11.128], [7.92, 0.633, 5.732], [4.283, 0.819, 8.273], [9.758, 3.236, 0.646], [2.481, 11.234, 10.468], [3.412, 8.476, 5.864], [9.904, 8.495, 9.898], [9.478, 10.54, 0.82], [0.337, 9.381, 6.026], [3.549, 3.631, 8.277], [4.845, 0.503, 1.003], [2.664, 6.371, 4.032], [6.266, 6.688, 10.604], [10.562, 2.82, 3.44], [3.465, 3.617, 5.397], [0.042, 5.354, 5.051]], "Y": [[0.98, 5.53, 1.436], [5.071, 5.67, 2.119], [8.858, 2.644, 7.93], [5.739, 6.066, 5.983]]}}, "structure_relaxed_by_dft": {"cubic_cell_side_angstrom": 11.223, "positions_angstrom": {"O": [[3.271, 7.784, 4.351], [9.768, 5.945, 5.068], [4.22, 2.583, 4.463], [9.064, 3.16, 3.84], [7.034, 8.94, 2.375], [8.024, 11.168, 0.437], [1.331, 1.074, 10.066], [10.989, 1.293, 3.753], [0.228, 8.312, 9.591], [3.769, 5.043, 8.943], [7.085, 5.757, 0.432], [9.544, 4.875, 0.879], [4.8, 7.731, 1.741], [0.927, 7.443, 0.728], [2.28, 4.996, 11.123], [10.847, 2.975, 1.809], [10.501, 8.121, 6.275], [1.948, 3.359, 8.164], [2.679, 7.352, 9.939], [9.281, 9.533, 8.793], [8.828, 0.083, 4.511], [1.944, 9.75, 10.903], [10.508, 2.818, 10.489], [6.414, 0.024, 5.413], [6.619, 2.305, 3.513], [8.335, 2.499, 0.819], [9.138, 7.058, 9.543], [11.183, 10.447, 7.149], [6.679, 6.385, 9.032], [10.828, 2.604, 6.989], [4.772, 6.06, 10.94], [5.239, 10.206, 0.836], [10.558, 0.324, 0.234], [7.856, 2.21, 5.985], [8.591, 0.06, 7.061], [10.187, 0.814, 8.902], [1.973, 3.062, 5.638], [8.389, 8.188, 4.65], [6.252, 6.846, 3.941], [4.675, 0.891, 2.565], [9.865, 10.409, 2.37], [0.175, 4.1, 3.971], [8.637, 4.717, 8.325], [1.863, 8.874, 6.227], [4.69, 3.561, 2.103], [4.287, 2.313, 8.888], [3.554, 5.181, 4.801], [9.573, 9.041, 0.124], [3.347, 0.693, 0.355], [2.804, 5.878, 2.501], [6.865, 4.48, 5.143], [3.321, 11.051, 9.084], [1.056, 6.405, 4.34], [6.463, 8.203, 11.009], [8.541, 6.854, 2.402], [8.14, 6.938, 6.953], [5.612, 11.113, 7.915], [4.363, 9.728, 5.741], [7.372, 4.572, 2.607], [4.162, 7.331, 6.729], [3.923, 0.92, 6.636], [4.246, 3.89, 6.788], [0.007, 10.014, 4.574], [7.73, 1.791, 9.6], [0.565, 4.99, 6.517], [5.907, 1.449, 0.286]], "Si": [[9.209, 7.323, 5.743], [8.194, 5.512, 1.591], [8.238, 6.225, 8.479], [5.113, 11.016, 6.316], [3.28, 5.873, 10.242], [0.943, 3.414, 6.881], [9.824, 10.774, 7.943], [10.243, 11.049, 3.804], [7.499, 3.57, 3.995], [1.473, 8.21, 10.65], [5.844, 8.789, 1.227], [10.99, 1.256, 10.231], [5.049, 2.371, 3.09], [7.489, 7.732, 3.361], [7.472, 1.401, 11.107], [7.889, 0.648, 5.686], [4.282, 0.81, 8.255], [9.736, 3.232, 0.641], [2.47, 11.202, 10.445], [3.405, 8.435, 5.86], [9.868, 8.47, 9.855], [9.449, 10.506, 0.818], [0.34, 9.349, 6.021], [3.545, 3.621, 8.259], [4.807, 0.503, 1.012], [2.653, 6.356, 4.016], [6.247, 6.673, 10.575], [10.555, 2.807, 3.426], [3.46, 3.602, 5.379], [0.042, 5.342, 5.041]], "Y": [[0.969, 5.497, 1.416], [5.058, 5.644, 2.131], [8.815, 2.626, 7.904], [5.741, 6.047, 6.002]]}}, "run_times": ["melt and quench on the learned potential PET-MAD-S 1.6 (with VASP's single points, to correct its pressure), 6 runs (98 to 103 atoms): 5,059 to 6,545 s each on 4 vCPUs (AMD EPYC).", "r²SCAN+rVV10 relaxation in VASP, 6 runs (98 to 103 atoms): 278 to 855 s each on 16 vCPUs (AMD EPYC, Intel Xeon).", "r²SCAN response to a field in VASP, 4 runs (100 to 103 atoms): 1,241 to 1,868 s each on 16 vCPUs (AMD EPYC, Intel Xeon).", "r²SCAN+rVV10 force constants in VASP, 4 runs (100 to 103 atoms): 629 to 836 s each on 16 vCPUs (AMD EPYC, Intel Xeon).", "r²SCAN+rVV10 elastic constants in VASP, 5 runs (98 to 103 atoms): 740 to 3,076 s each on 16 vCPUs (AMD EPYC, Intel Xeon).", "HSE06 levels in VASP, 4 runs (100 to 103 atoms): 157 to 246 s each on 16 vCPUs (AMD EPYC, Intel Xeon).", "r²SCAN optical spectrum in VASP, 4 runs (100 to 103 atoms): 540 to 932 s each on 16 vCPUs (AMD EPYC).", "r²SCAN response to a field in VASP (again, by damped steps, as the Born charges had missed their sum rule) (100 atoms): 1,736 s on 16 vCPUs (Intel Xeon).", "r²SCAN+rVV10 elastic constants in VASP, with no result: 735 s on 16 vCPUs (Intel Xeon)."]}